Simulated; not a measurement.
{"formula": "Tl2AcPuS4", "space_group": "P2/m", "property": "effective masses", "method": {"name": "r²SCAN+rVV10 without spin–orbit coupling or phonons, as the bare bands' conductivity masses, averaged over each edge's carriers at 300 K", "program": "The DFT code and BoltzTraP2 26.3.1"}, "notes": ["A carrier's mass is the harmonic mean over directions.", "The distance to the next band is the least at one k-point, among the states within 0.1 eV of the edge.", "A density-of-states mass is that of one band with both spins which would hold as many carriers.", "The moments are held in their order, which a real crystal may have lost at 300 K. Another order, even of nearly the same energy, can halve or double a heavy mass.", "In reality an actinide's 5f bands are much changed by spin–orbit coupling and by correlation, which are left out, so the figures for any edge that is made of them are only a rough guide.", "Coordinates of k are in the reciprocal axes of the conventional cell.", "The remaining notes are on the crystal's structure and ground state.", "A partly filled 5f shell has several states in r²SCAN, and a calculation can end in one that is up to 0.1 eV per atom above the lowest, with another gap and another ranking of the magnetic orders.", "r²SCAN puts the filled 5f levels of plutonium too high and the empty ones too low, so the real gap may be much wider than r²SCAN's.", "With spin–orbit coupling a gap in r²SCAN+rVV10 is usually too narrow, so it needn't be nearer the real one than the gap without.", "r²SCAN+rVV10 can choose the wrong magnetic order, or give one to a crystal that really has none."], "caution": "Some of these results are doubtful; see the notes after them.", "structure": {"cell": {"a": 7.4, "b": 4.255, "c": 7.75, "beta": 108.55}, "sites": [["Tl", "1a", 0, 0, 0], ["Tl", "1e", 0.5, 0.5, 0], ["Ac", "1f", 0, 0.5, 0.5], ["Pu", "1g", 0.5, 0, 0.5], ["S", "2m", 0.2515, 0, 0.7115], ["S", "2n", 0.2789, 0.5, 0.2957]], "relaxed_in": "r²SCAN+rVV10", "starting_structure": "a calculated one from the Alexandria database"}, "values": {"electron_mass_mₑ": 3.9, "electron_masses_by_direction_mₑ": {"at 2° from the normal to the bc plane": 2.9, "along b": 3.4, "at 2° from c": 8.0}, "electron_density_of_states_mass_mₑ": 3.2, "effective_density_of_conduction_states_at_300_K_per_cm3": 1.4e+20, "conduction_bottom_at": "zone-boundary point k = (0, 0.5, 0)", "distance_to_the_next_conduction_band_of_its_spin_eV": 0.0, "distance_to_the_conduction_bottom_of_the_other_spin_eV": 0.92, "hole_mass_mₑ": 7.7, "hole_masses_by_direction_mₑ": {"at 9° from a": 5.4, "along b": 6.7, "at 9° from the normal to the ab plane": 18}, "hole_density_of_states_mass_mₑ": 2.6, "effective_density_of_valence_states_at_300_K_per_cm3": 1e+20, "valence_top_at": "zone-boundary point k = (0, 0, 0.5)", "distance_to_the_next_valence_band_of_its_spin_eV": 0.03, "distance_to_the_valence_top_of_the_other_spin_eV": 0.65}, "ground_state": {"method": "r²SCAN+rVV10", "program": "dft", "energy_above_hull_meV_per_atom": 37, "magnetic_order": "ferromagnetic", "kind_of_order_is_decided_in_this_method": false}, "notes_on_the_results": {"notes": ["HSE06 puts the valence top at zone-boundary point k = (0.5, 0.5, 0), so the holes' masses may differ from these.", "The gap of these bands, 0.71 eV, is well under HSE06's, 2.32, so their edges may be other states than the real ones, or have other shapes.", "The remaining notes are on the crystal's structure and ground state.", "The ground state's moments on plutonium are the spins alone, without the orbital moments that spin–orbit coupling brings. The real moments on plutonium, and their order, may be quite different, or they may vanish.", "The magnetic order is undecided, since the lowest states are too close to rank with confidence."], "on_the_method": {"known_error": "We have no test on magnets or on bands as narrow as its electrons' and holes', whose masses depend strongly on the functional, and whose real carriers often hop as small polarons."}}, "run_times": {"this_property": ["r²SCAN+rVV10 single point with band energies, 5 runs (8 atoms, 210 k-points, spin-polarised): from 61 s (bands at 72 k-points) to 93 s (bands at 320 k-points) on 16 vCPUs (Intel Xeon), summing to 6.8 min.", "BoltzTraP2, band interpolation and Boltzmann transport (8 atoms, 5 bands, 567 irreducible k-points): 5 s on 4 vCPUs (AMD EPYC).", "Together these used 1.8 vCPU-hours."]}}